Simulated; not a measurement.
{"material": "rutile TiO₂ with 2 Sc for Ti and 1 Mo for Ti in 16 formula units, in the lowest arrangement found, stress-free", "wanted": "its permittivity, soft modes and gap, as a capacitor's dielectric", "series": ["rutile TiO₂ with 2 Sc for Ti in 16 formula units, made neutral, in the lowest arrangement found, stress-free: what makes it neutral changes", "rutile TiO₂ with n times 2 Sc for Ti and 1 Mo for Ti, in the lowest arrangement found, stress-free: the share changes", "rutile TiO₂ with 2 M for Ti and 1 Mo for Ti in 16 formula units, in the lowest arrangement found, stress-free: M changes", "rutile TiO₂ with 2 Sc for Ti and 1 M for Ti in 16 formula units, in the lowest arrangement found, stress-free: M changes"], "method": "Plane-wave PAW DFT in VASP 6.6.1 (a patched build, r10), at 0 K and without spin, in a neutral periodic cell, Ti₁₃Sc₂MoO₃₂. It has a cutoff of 600 eV, mostly the GW potentials, a correction for Pulay stress, and 8 k-points, moved a quarter of a step off Γ. The learned potential PET-MAD relaxed all 27 distinct arrangements of the added and missing atoms. It then searched for distortions from 201 shaken starts, and PBEsol relaxed its lowest 6 minima and went on from the lowest. The arrangements had two searches, of which the second and longer favoured symmetric ones, and replaced the first only if PBEsol put it 3 meV per formula unit lower. Each functional relaxed the atoms and the lattice itself, and went on downhill wherever a vibration at Γ was unstable, alone or with a strain, whose stiffness was taken from the learned potential. So only distortions with this cell's period were tried. Force constants are by central differences: along all 141 directions in PBEsol, and along the soft and polar ones (19 in r²SCAN+rVV10 and 30 in the LDA) in the others, with PBEsol's between the rest. Optical permittivities and Born charges are by perturbation theory, which VASP doesn't have for meta-GGAs. So each permittivity that is labelled r²SCAN+rVV10 has that functional's structure and forces, but PBEsol's optical part and Born charges on that structure. For fields of 1 MV/cm, the atoms are relaxed at fixed strain under the field's forces on their zero-field Born charges, with the symmetry that the field leaves. Gaps are on a finer mesh through Γ. A hybrid's is for the r²SCAN+rVV10 structure, as PBEsol's gap there plus the hybrid's change from it on a coarse mesh. The dielectric-dependent hybrid is PBE0 with its share of exact exchange set to 1 over PBEsol's mean optical permittivity there.", "definitions": "Permittivities are relative and at fixed strain, for one domain with classical ions at 0 K, and have no part from moving walls, hopping defects or carriers. a, b and c are the conventional axes of the ideal rutile structure, as this cell deforms them. Where it shears them, values along a, b and c are along the three perpendicular directions that lie nearest to them. A mean is a third of the trace. A numerical range is for every force constant being 0.1 eV/Å² stiffer or softer, and a permittivity is given as over a value where a direction that carries a dipole is too flat to resolve. The permittivity between two fields is the change in electric displacement over the change in field, each applied to the relaxed cell. An axis's soft mode is the lowest transverse vibration that gives at least a tenth of the ions' permittivity along it, or else the one that gives most. Where several give about a tenth, a slight change in the forces can change which that is. A negative frequency is an imaginary one. A polar distortion is one that allows a polarisation which the ions on their ideal sites wouldn't, and may be only a dopant's off-centring. Shifts are from the nearest ideal sites, less the anions' mean shift. Their polarisation has no part from the electrons, and includes that of the atoms that move around a dopant or vacancy, which isn't ferroelectricity. Space groups hold within 0.012 Å, and coordinations are Hoppe's effective ones. A cell's framework is the bonds of the cations on Ti's sites, up to 1.3 times each one's mean length. The cell counts as its phase while it keeps most of the ideal framework's bonds, gains few others, and keeps roughly its shape, so it may be tilted, distorted, or rebuilt around a dopant.", "known_errors": ["Against measurements, where the first method is judged by marks that were set beforehand. In these checks alone, a cell with any polar distortion counts as having a 1/ε of 0, since none of the measured crystals is ferroelectric.", "1/ε of rutile, anatase, SnO₂ and GeO₂ at room temperature, in r²SCAN+rVV10, PBEsol and the LDA: 7 values are off by a mean 27%, 31% and 21%, or with signs −23%, −31% and −19% (mark 20%). That misses.", "1/ε of rutile, titanates and BaZrO₃ under 50 K, in r²SCAN+rVV10, PBEsol and the LDA: 6 values are off by a mean 32%, 49% and 31%, or with signs −27%, −49% and −2.7% (mark 20%). That misses.", "1/ε between undoped oxides or their axes, in r²SCAN+rVV10, PBEsol and the LDA: 20 changes are off by 23%, 24% and 26% of their mean size (mark 50%); the sign is right in 20, 20 and 20 of 20 (mark 80%). That passes. Scored again afterwards, with each polar cell's own permittivity: 20 changes are off by 24%, 26% and 26% of their mean size; the sign is right in 20, 19 and 20 of 20.", "1/ε with doping or alloying, in rutile, perovskites and MgO, where Al in rutile has only a sign, in r²SCAN+rVV10, PBEsol and the LDA: 7 changes are off by 132%, 122% and 136% of their mean size (mark 50%); the sign is right in 8, 5 and 7 of 10 (mark 80%). That misses. Scored again afterwards, with each polar cell's own permittivity: 7 changes are off by 62%, 72% and 63% of their mean size; the sign is right in 8, 6 and 7 of 10.", "SrTiO₃'s permittivity between ±1 MV/cm at room temperature, from a fit that is probably extrapolated, and which of two directions in rutile a field lowers more, in r²SCAN+rVV10, PBEsol and the LDA: 1 value is off by 39%, 54% and 17%, or with signs 39%, 54% and 17% (mark 30%); the sign is right in 1, 1 and 1 of 1 (mark 100%). That misses.", "Undoped oxides' soft modes at room temperature, in r²SCAN+rVV10, PBEsol and the LDA: 11 values are off by a mean 17%, 27% and 15%, or with signs −14%, −27% and −9% (mark 15%). That misses.", "Undoped oxides' lattice constants at room temperature, in r²SCAN+rVV10, PBEsol and the LDA: 12 values are off by a mean 0.2%, 0.3% and 1.2%, or with signs −0.2%, −0.3% and −1.2% (mark 0.5%). That passes.", "Undoped oxides' optical permittivity, which for the first method is PBEsol's on its structure, in r²SCAN+rVV10, PBEsol and the LDA: 7 values are off by a mean 15%, 16% and 15%, or with signs 15%, 16% and 15% (mark 10%). That misses.", "Undoped oxides' gaps, mostly optical ones, in HSE06, the dielectric-dependent hybrid, r²SCAN+rVV10, PBEsol and the LDA: 18 values are off by a mean 8%, 6%, 29%, 42% and 40%, or with signs −2.6%, 3.0%, −29%, −42% and −40% (mark 10%); 11 changes are off by 38%, 20%, 38%, 48% and 43% of their mean size (mark 50%); the sign is right in 10, 11, 10, 9 and 10 of 11 (mark 80%). That passes.", "Undoped rutile TiO₂ is much too soft here. Its permittivity in r²SCAN+rVV10 is about 270 along a and 440 along c, against a measured 90 and 167 at room temperature, and 115 and 251 at 4 K (Samara and Peercy). So it probably turns polar too readily with strain or dopants. In PBEsol even the stress-free crystal distorts, by its vibration at (½, ½, ¼), which the real one doesn't.", "A ferroelectric cell's permittivity is that of one frozen domain. So a dopant or strain that makes it more polar can lower it here, and yet raise it at room temperature, by bringing the Curie point nearer. No such permittivity has a check against measurements.", "A finer k-mesh moved a soft mode's force constant by up to 0.1 eV/Å² in rutile, anatase and SrTiO₃, which is about 3% of a permittivity of 100, and 30% of one of 1,000. Equivalent axes can differ by as much. Four cases were repeated whole on finer meshes, which moved their gaps by under 1%.", "In the first 63 repeats in Quantum ESPRESSO, with other potentials, PBEsol's 1/ε differed by a median 3%. Soft crystals differed more: KTaO₃'s permittivity was about 330 here and 2,500 there, and BaO's 109 and 75.", "A doped cell is one arrangement, and not an average over them. So the arrangement, and the cell's shape, can decide the sign of a change, and of a trend with the share.", "The learned potential slightly favours polar forms. Of the first 135 cells that were searched again from another seed, two ended lower, by 1 and 4 meV per formula unit. "], "doubts": ["Some of these results are doubtful; see the notes after them."], "principal_static_permittivities": {"LDA": [315, 397, 477]}, "its_share_of_the_ions'_permittivity": {"LDA": [0.25, 0.25, 0.67]}, "gap_eV": {"LDA": 1.77, "HSE06": 3.12, "dielectric-dependent hybrid": 2.92}, "dielectric-dependent_hybrid's_share_of_exact_exchange": 0.136, "space_group": {"r²SCAN+rVV10": "Fmm2, with a polar distortion", "PBEsol": "Cm, with a polar distortion", "LDA": "Fmm2, with a polar distortion"}, "a_b_c_A": {"LDA": [4.58, 4.58, 2.95]}, "angles_deg": {"LDA": [90.0, 90.0, 90.0]}, "volume_per_formula_unit_A3": {"LDA": 30.95}, "polarisation_of_the_ions'_shifts_by_formal_charges_uC_per_cm2": {"LDA": 1.3}, "changes": {"from": "rutile TiO₂, stress-free", "the gap, in eV": {"LDA": -0.07, "HSE06": -0.28, "dielectric-dependent hybrid": -0.08, "methods_agree_on_the_sign": "yes"}}, "notes_on_the_results": {"doubts": ["In r²SCAN+rVV10 and PBEsol a vibration that carries a dipole is so soft that the static permittivity along c (the most polarisable axis in PBEsol) is uncertain by more than 20%.", "The functionals differ more than twofold on the static permittivity along c (the most polarisable axis in PBEsol).", "The functionals end in different space groups, which adds to their differences.", "In r²SCAN+rVV10, PBEsol and the LDA the cell is polar, so its permittivity may be a frozen ferroelectric's, and far from that at room temperature."]}, "run_times": ["a search with the learned potential PET-MAD, 3 runs (48 atoms): 198 to 337 s each on 16 vCPUs (AMD EPYC).", "a search with the learned potential PET-MAD, 3 runs (48 atoms): 242 to 331 s each on 32 vCPUs (AMD EPYC, Intel Xeon).", "PBEsol relaxation in VASP, 27 runs (48 atoms): 164 to 1,498 s each on 32 vCPUs (AMD EPYC, Intel Xeon).", "PBEsol forces on displaced atoms in VASP, 29 runs (48 atoms): 1,035 to 3,138 s each on 32 vCPUs (AMD EPYC, Intel Xeon).", "r²SCAN+rVV10 relaxation in VASP, 4 runs (48 atoms): 610 to 2,170 s each on 32 vCPUs (AMD EPYC, Intel Xeon).", "PBEsol permittivity and Born charges by perturbation theory in VASP, 3 runs (48 atoms): 2,036 to 4,127 s each on 32 vCPUs (AMD EPYC, Intel Xeon).", "r²SCAN+rVV10 forces on displaced atoms in VASP, 8 runs (48 atoms): 1,148 to 1,958 s each on 32 vCPUs (AMD EPYC, Intel Xeon).", "r²SCAN+rVV10 relaxation under constant forces in VASP, 3 runs (48 atoms): 1,749 to 2,991 s each on 32 vCPUs (AMD EPYC, Intel Xeon).", "r²SCAN+rVV10 levels on a fine mesh in VASP (48 atoms): 1,015 s on 32 vCPUs (Intel Xeon).", "PBEsol relaxation under constant forces in VASP, 2 runs (48 atoms): 1,142 to 1,254 s each on 32 vCPUs (AMD EPYC, Intel Xeon).", "PBEsol levels on a fine mesh in VASP, 4 runs (48 atoms): 588 to 1,218 s each on 32 vCPUs (AMD EPYC, Intel Xeon).", "LDA relaxation in VASP, 4 runs (48 atoms): 189 to 1,208 s each on 32 vCPUs (AMD EPYC, Intel Xeon).", "LDA forces on displaced atoms in VASP, 5 runs (48 atoms): 455 to 2,012 s each on 32 vCPUs (AMD EPYC, Intel Xeon).", "LDA permittivity and Born charges by perturbation theory in VASP (48 atoms): 5,149 s on 32 vCPUs (Intel Xeon).", "LDA relaxation under constant forces in VASP, 2 runs (48 atoms): 570 to 1,316 s each on 32 vCPUs (Intel Xeon).", "LDA levels on a fine mesh in VASP (48 atoms): 512 s on 32 vCPUs (Intel Xeon).", "HSE06 single point in VASP, 3 runs (48 atoms): 1,209 to 2,145 s each on 32 vCPUs (AMD EPYC, Intel Xeon).", "dielectric-dependent hybrid single point in VASP (48 atoms): 1,434 s on 32 vCPUs (Intel Xeon)."]}